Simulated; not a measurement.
{"material": "monolayer GaTe on Ir(111)", "family": "contacts to monolayer semiconductors", "design": {"channel": "GaTe", "contact": "Ir", "face": null}, "system": "monolayer GaTe on Ir(111)", "channel": "GaTe", "contact": "Ir", "contact_structure": "fcc", "contact_face": "(111)", "method": "One unstrained sheet on a slab of the contact, relaxed in r²SCAN+rVV10 by our DFT code, with 0.1 eV of Gaussian smearing, from a structure that the learned potential PET-MAD had chosen and relaxed. The free sheet's HSE06 band edges, with spin–orbit shifts from r²SCAN in VASP, are placed by the electrostatic potential at the sheet's innermost atoms. The values are the cells' weighted mean.", "check_against_measurements": {"summary": "Against published spectra of 18 monolayers on clean conductors (such as those of Bruix et al.), hole barriers were 0.20 eV off (root mean square, and 0.64 at worst), and the change from one channel to another 0.13 eV off, while three monolayer transistors' electron barriers (Xing et al. and Liu et al.) were 0.16 to 0.63 eV under the calculated ones. The change from one contact to another is much less sure: in those spectra it was 0.23 eV off, no better than predicting no change (0.20), and in devices, mostly of thicker flakes that were calculated as one sheet, it was 0.34 eV off against 0.42, a gain that rests on one laboratory's series, with only 5 of 14 large calculated changes measured at half their size or more. One more measured contact gave no result, as its relaxation didn't settle. A later comparison, with one spectrum each of MoSSe, WSSe, PtTe₂, phosphorene, arsenene and PbI₂ (such as that of Sakano et al.), was worse: their hole barriers were 0.38 eV off (0.73 for phosphorene), and a change of channel 0.41 eV, against 0.73 for predicting none. Beyond those, only the dichalcogenides of Mo and W, PtSe₂, InSe and GaSe were compared. The other properties, the metallic compounds and most of the other contacts weren't.", "properties": {"electron barrier": {"bar": "missed, with an error of 0.23 eV in a change of contact in spectra, against 0.20 for predicting no change, though it met the bar in devices and, over all the spectra, for a change of channel", "least_change_taken_as_resolved": "0.45 eV"}, "hole barrier": {"bar": "missed, with an error of 0.23 eV in a change of contact in spectra, against 0.20 for predicting no change, though it met the bar in devices and, over all the spectra, for a change of channel", "least_change_taken_as_resolved": "0.45 eV"}}, "failed": {"a barrier's change between two contacts, against spectra": "an error in a change of 0.23 eV, against a bar of 0.40 and 0.20 for predicting no change, though it beat that against devices"}}, "limits": "This is an ideal, clean and static contact to an undoped sheet, unlike a metal that is evaporated straight onto one. The free sheet's edges are moved rigidly, which leaves out the contact's screening of the gap and the mixing of their states. Barriers read from transistors can be far lower. Only pure Fe, Co and Ni have spin, and no charge density wave is looked for, though a contact's free top layer can relax into one. The sheet can shift one thin slab's work function by up to about 0.3 eV.", "caution": "Some of these results are doubtful; see the notes after them.", "definitions": "The electron barrier is the sheet's conduction edge less the Fermi level, and the hole barrier the Fermi level less its valence edge. The spacing is between the two facing planes of atoms. The work of separation parts the two without letting either relax.", "free_sheet": {"structure": "GaSe type", "lattice_A": [4.064, 4.064], "ionisation_energy_eV": 5.626, "electron_affinity_eV": 3.504}, "values": {"electron_barrier_eV": 0.818, "hole_barrier_eV": 1.304, "work_function_of_slab_underside_eV": 5.632, "vacuum_level_change_on_adding_sheet_eV": -1.303, "rigid_work_of_separation_J_per_m2": 1.168, "spacing_between_outer_planes_A": 2.499}, "cells": [{"contact_thickness": "4 planes", "contact_strains": [-0.0005, -0.0005], "area_A2": 57.21, "weight": 0.5, "values": {"electron_barrier_eV": 0.841, "hole_barrier_eV": 1.282, "work_function_of_slab_underside_eV": 5.626, "vacuum_level_change_on_adding_sheet_eV": -1.273, "rigid_work_of_separation_J_per_m2": 1.115, "spacing_between_outer_planes_A": 2.506}, "largest_force_eV_per_A": 0.017, "structure_from_learned_potential": {"cell_A": [[8.128, 0.0, 0.0], [-4.064, 7.039, 0.0], [0.0, 0.0, 28.174]], "symbols": ["Ga", "Ga", "Te", "Te", "Ga", "Ga", "Te", "Te", "Ga", "Ga", "Te", "Te", "Ga", "Ga", "Te", "Te", "Ir", "Ir", "Ir", "Ir", "Ir", "Ir", "Ir", "Ir", "Ir", "Ir", "Ir", "Ir", "Ir", "Ir", "Ir", "Ir", "Ir", "Ir", "Ir", "Ir", "Ir", "Ir", "Ir", "Ir", "Ir", "Ir", "Ir", "Ir", "Ir", "Ir", "Ir", "Ir", "Ir", "Ir", "Ir", "Ir"], "positions_A": [[3.352, 6.625, 19.852], [3.317, 6.589, 17.394], [3.386, 8.959, 21.168], [3.311, 8.994, 16.197], [1.323, 10.139, 19.988], [1.325, 10.123, 17.586], [1.331, 12.52, 21.158], [1.336, 12.41, 16.209], [7.438, 6.623, 19.849], [7.482, 6.587, 17.391], [7.394, 8.954, 21.174], [7.481, 8.991, 16.186], [5.394, 10.156, 19.852], [5.398, 10.191, 17.393], [5.395, 12.492, 21.156], [5.402, 12.48, 15.959], [5.42, 0.011, 13.55], [4.053, 2.343, 13.624], [2.707, 0.005, 13.526], [2.717, 4.692, 13.552], [1.356, 2.345, 13.524], [0.006, 0.005, 13.526], [-0.005, 4.692, 13.554], [6.785, 2.343, 13.624], [5.419, 4.709, 13.629], [2.709, 6.257, 11.358], [5.418, 1.564, 11.358], [0.0, 6.257, 11.358], [4.064, 3.91, 11.358], [2.709, 1.564, 11.358], [-2.709, 6.257, 11.358], [1.355, 3.91, 11.358], [0.0, 1.564, 11.358], [-1.355, 3.91, 11.358], [4.064, 5.475, 9.178], [6.773, 0.782, 9.178], [1.355, 5.475, 9.178], [5.418, 3.128, 9.178], [4.064, 0.782, 9.178], [-1.355, 5.475, 9.178], [2.709, 3.128, 9.178], [1.355, 0.782, 9.178], [0.0, 3.128, 9.178], [-2.709, 4.692, 7.0], [-4.064, 7.039, 7.0], [2.709, 4.692, 7.0], [-1.355, 2.346, 7.0], [5.418, 0.0, 7.0], [0.0, 4.692, 7.0], [4.064, 2.346, 7.0], [2.709, 0.0, 7.0], [1.355, 2.346, 7.0]]}, "structure_after_dft": {"cell_A": [[8.128, 0.0, 0.0], [-4.064, 7.039, 0.0], [0.0, 0.0, 28.174]], "symbols": ["Ga", "Ga", "Te", "Te", "Ga", "Ga", "Te", "Te", "Ga", "Ga", "Te", "Te", "Ga", "Ga", "Te", "Te", "Ir", "Ir", "Ir", "Ir", "Ir", "Ir", "Ir", "Ir", "Ir", "Ir", "Ir", "Ir", "Ir", "Ir", "Ir", "Ir", "Ir", "Ir", "Ir", "Ir", "Ir", "Ir", "Ir", "Ir", "Ir", "Ir", "Ir", "Ir", "Ir", "Ir", "Ir", "Ir", "Ir", "Ir", "Ir", "Ir"], "positions_A": [[3.378, 6.632, 19.813], [3.315, 6.597, 17.347], [3.398, 8.961, 21.125], [3.32, 9.012, 16.16], [1.339, 10.146, 19.95], [1.335, 10.142, 17.542], [1.341, 12.523, 21.124], [1.344, 12.427, 16.165], [7.431, 6.633, 19.813], [7.502, 6.593, 17.347], [7.409, 8.96, 21.128], [7.486, 9.006, 16.151], [5.405, 10.142, 19.812], [5.406, 10.229, 17.347], [5.405, 12.495, 21.073], [5.41, 12.502, 15.845], [5.418, 0.012, 13.568], [4.04, 2.332, 13.611], [2.705, 0.001, 13.542], [2.72, 4.686, 13.568], [1.354, 2.342, 13.542], [0.003, 0.002, 13.542], [-0.012, 4.686, 13.568], [6.796, 2.331, 13.613], [5.418, 4.72, 13.614], [2.709, 6.257, 11.388], [5.418, 1.564, 11.388], [0.0, 6.257, 11.388], [4.064, 3.91, 11.388], [2.709, 1.564, 11.388], [-2.709, 6.257, 11.388], [1.355, 3.91, 11.388], [0.0, 1.564, 11.388], [-1.355, 3.91, 11.388], [4.064, 5.475, 9.194], [6.773, 0.782, 9.194], [1.355, 5.475, 9.194], [5.418, 3.128, 9.194], [4.064, 0.782, 9.194], [-1.355, 5.475, 9.194], [2.709, 3.128, 9.194], [1.355, 0.782, 9.194], [0.0, 3.128, 9.194], [-2.709, 4.692, 7.023], [-4.064, 7.039, 7.023], [2.709, 4.692, 7.023], [-1.355, 2.346, 7.023], [5.418, 0.0, 7.023], [0.0, 4.692, 7.023], [4.064, 2.346, 7.023], [2.709, 0.0, 7.023], [1.355, 2.346, 7.023]]}}, {"contact_thickness": "5 planes", "contact_strains": [-0.0005, -0.0005], "area_A2": 57.21, "weight": 0.5, "values": {"electron_barrier_eV": 0.796, "hole_barrier_eV": 1.327, "work_function_of_slab_underside_eV": 5.638, "vacuum_level_change_on_adding_sheet_eV": -1.332, "rigid_work_of_separation_J_per_m2": 1.221, "spacing_between_outer_planes_A": 2.492}, "largest_force_eV_per_A": 0.019, "structure_from_learned_potential": {"cell_A": [[8.128, 0.0, 0.0], [-4.064, 7.039, 0.0], [0.0, 0.0, 30.403]], "symbols": ["Ga", "Ga", "Te", "Te", "Ga", "Ga", "Te", "Te", "Ga", "Ga", "Te", "Te", "Ga", "Ga", "Te", "Te", "Ir", "Ir", "Ir", "Ir", "Ir", "Ir", "Ir", "Ir", "Ir", "Ir", "Ir", "Ir", "Ir", "Ir", "Ir", "Ir", "Ir", "Ir", "Ir", "Ir", "Ir", "Ir", "Ir", "Ir", "Ir", "Ir", "Ir", "Ir", "Ir", "Ir", "Ir", "Ir", "Ir", "Ir", "Ir", "Ir", "Ir", "Ir", "Ir", "Ir", "Ir", "Ir", "Ir", "Ir", "Ir"], "positions_A": [[6.762, 0.758, 22.221], [6.764, 0.734, 19.82], [6.761, 3.141, 23.387], [6.762, 3.02, 18.44], [4.718, 4.281, 22.074], [4.675, 4.239, 19.616], [4.756, 6.61, 23.403], [4.682, 6.647, 18.424], [10.824, 0.772, 22.09], [10.826, 0.814, 19.631], [10.823, 3.114, 23.381], [10.822, 3.096, 18.179], [8.802, 4.283, 22.073], [8.842, 4.247, 19.616], [8.767, 6.612, 23.403], [8.847, 6.654, 18.422], [5.409, -0.004, 15.861], [4.073, 2.344, 15.783], [2.712, -0.003, 15.755], [2.712, 4.704, 15.781], [1.349, 2.345, 15.784], [0.013, -0.004, 15.858], [-0.002, 4.696, 15.757], [6.775, 2.362, 15.864], [5.426, 4.696, 15.757], [2.709, 6.257, 13.604], [5.418, 1.564, 13.604], [0.0, 6.257, 13.604], [4.064, 3.91, 13.604], [2.709, 1.564, 13.604], [-2.709, 6.257, 13.604], [1.355, 3.91, 13.604], [0.0, 1.564, 13.604], [-1.355, 3.91, 13.604], [4.064, 5.475, 11.387], [6.773, 0.782, 11.387], [1.355, 5.475, 11.387], [5.418, 3.128, 11.387], [4.064, 0.782, 11.387], [-1.355, 5.475, 11.387], [2.709, 3.128, 11.387], [1.355, 0.782, 11.387], [0.0, 3.128, 11.387], [-2.709, 4.692, 9.168], [-4.064, 7.039, 9.168], [2.709, 4.692, 9.168], [-1.355, 2.346, 9.168], [5.418, 0.0, 9.168], [0.0, 4.692, 9.168], [4.064, 2.346, 9.168], [2.709, 0.0, 9.168], [1.355, 2.346, 9.168], [-1.355, 3.91, 7.0], [-2.709, 6.257, 7.0], [4.064, 3.91, 7.0], [0.0, 1.564, 7.0], [2.709, 6.257, 7.0], [1.355, 3.91, 7.0], [5.418, 1.564, 7.0], [0.0, 6.257, 7.0], [2.709, 1.564, 7.0]]}, "structure_after_dft": {"cell_A": [[8.128, 0.0, 0.0], [-4.064, 7.039, 0.0], [0.0, 0.0, 30.403]], "symbols": ["Ga", "Ga", "Te", "Te", "Ga", "Ga", "Te", "Te", "Ga", "Ga", "Te", "Te", "Ga", "Ga", "Te", "Te", "Ir", "Ir", "Ir", "Ir", "Ir", "Ir", "Ir", "Ir", "Ir", "Ir", "Ir", "Ir", "Ir", "Ir", "Ir", "Ir", "Ir", "Ir", "Ir", "Ir", "Ir", "Ir", "Ir", "Ir", "Ir", "Ir", "Ir", "Ir", "Ir", "Ir", "Ir", "Ir", "Ir", "Ir", "Ir", "Ir", "Ir", "Ir", "Ir", "Ir", "Ir", "Ir", "Ir", "Ir", "Ir"], "positions_A": [[6.764, 0.76, 22.16], [6.762, 0.755, 19.754], [6.765, 3.138, 23.33], [6.767, 3.038, 18.378], [4.74, 4.286, 22.016], [4.675, 4.249, 19.549], [4.76, 6.613, 23.332], [4.679, 6.665, 18.37], [10.829, 0.755, 22.014], [10.83, 0.843, 19.548], [10.829, 3.109, 23.274], [10.833, 3.117, 18.058], [8.791, 4.287, 22.015], [8.861, 4.247, 19.549], [8.769, 6.612, 23.333], [8.85, 6.662, 18.365], [5.398, -0.012, 15.837], [4.078, 2.338, 15.796], [2.709, -0.005, 15.767], [2.709, 4.709, 15.795], [1.339, 2.337, 15.796], [0.02, -0.012, 15.839], [-0.005, 4.694, 15.767], [6.773, 2.37, 15.841], [5.423, 4.695, 15.767], [2.709, 6.257, 13.62], [5.418, 1.564, 13.62], [0.0, 6.257, 13.62], [4.064, 3.91, 13.62], [2.709, 1.564, 13.62], [-2.709, 6.257, 13.62], [1.355, 3.91, 13.62], [0.0, 1.564, 13.62], [-1.355, 3.91, 13.62], [4.064, 5.475, 11.408], [6.773, 0.782, 11.408], [1.355, 5.475, 11.408], [5.418, 3.128, 11.408], [4.064, 0.782, 11.408], [-1.355, 5.475, 11.408], [2.709, 3.128, 11.408], [1.355, 0.782, 11.408], [0.0, 3.128, 11.408], [-2.709, 4.692, 9.204], [-4.064, 7.039, 9.204], [2.709, 4.692, 9.204], [-1.355, 2.346, 9.204], [5.418, 0.0, 9.204], [0.0, 4.692, 9.204], [4.064, 2.346, 9.204], [2.709, 0.0, 9.204], [1.355, 2.346, 9.204], [-1.355, 3.91, 7.038], [-2.709, 6.257, 7.038], [4.064, 3.91, 7.038], [0.0, 1.564, 7.038], [2.709, 6.257, 7.038], [1.355, 3.91, 7.038], [5.418, 1.564, 7.038], [0.0, 6.257, 7.038], [2.709, 1.564, 7.038]]}}], "notes_on_the_results": {"notes": ["the sheet is chemically bound, by over 1 J/m², so mixed states may lie in its gap, and the barriers only say where the free sheet's edges would lie"]}, "run_times": ["starting structure from the learned potential PET-MAD, 2 runs (52 to 61 atoms): 35 to 53 s each on 16 vCPUs (AMD EPYC, Intel Xeon).", "r²SCAN+rVV10 relaxation in our DFT code, 2 runs (52 to 61 atoms): 396 to 461 s each on 16 vCPUs (AMD EPYC).", "r²SCAN+rVV10 single point in our DFT code, 2 runs (52 to 61 atoms): 153 to 365 s each on 16 vCPUs (AMD EPYC).", "r²SCAN+rVV10 single points on the whole and its two parts in our DFT code, 2 runs (52 to 61 atoms): 127 to 251 s each on 16 vCPUs (AMD EPYC)."]}